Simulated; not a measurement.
{"formula": "Be2PN3", "space_group": "Cmc2_1", "property": "surface energy and band edges", "of": {"face": "(1 1 0)", "termination": "BePN2, with BeN at 1.36 Å beneath it as cut"}, "method": {"name": "r²SCAN on a slab, with HSE06 for the band edges that are marked so", "program": "dft", "known_error": "In our tests on ten faces, ionisation energies were on average 0.4 eV off in HSE06 and 0.8 in r²SCAN, and up to 1.1 and 1.7 too low (MgO), and seven faces' affinities 0.3 and 0.4 eV off on average, and up to 0.9 and 1.2; the surface energy is untested."}, "notes": ["The band edges are the crystal's own, and leave out the face's states in the gap.", "The cut breaks 9.0 Be–N (1.72 Å) and 9.0 P–N (1.69 Å) bonds per nm², for the two new faces together.", "The slab is bare and stoichiometric. A learned potential (PET-OMat) chose its cut and starting positions, from which r²SCAN relaxed it, with its middle held. A reconstruction may have been missed.", "The remaining notes are on the crystal's structure and ground state.", "The gap in r²SCAN is typically 20 to 30% too narrow, by our tests."], "structure": {"cell": {"a": 8.428, "b": 4.873, "c": 4.564}, "sites": [["Be", "8b", 0.1714, 0.1613, 0], ["P", "4a", 0, 0.3236, 0.484], ["N", "4a", 0, 0.3509, 0.8554], ["N", "8b", 0.16, 0.1733, 0.3794]], "relaxed_in": "r²SCAN", "starting_structure": "a calculated one, made by putting other elements into a structure from the Materials Project or the Crystallography Open Database and relaxing it with the learned potential PET-OMat", "slab": {"atoms": 60, "thickness_A": 21.1, "surface_cell": {"a": 4.56, "b": 4.87, "gamma": 90.0}}}, "values": {"surface_energy_J_per_m2": 2.28, "ionisation_energy_eV": 7.0, "electron_affinity_eV": 1.47, "ionisation_energy_hse06_eV": 7.58, "electron_affinity_hse06_eV": 1.25, "gap_at_face_eV": 3.98, "empty_surface_states_below_conduction_bottom_eV": 1.55, "tensile_surface_stress_averaged_over_directions_N_per_m": -1.6, "outer_atoms_move_out_from_slab_middle_A": {"P": -0.22, "N": -0.02, "Be": -0.17}}, "ground_state": {"method": "r²SCAN", "program": "dft", "energy_above_hull_meV_per_atom": 0, "magnetic_order": "none"}, "run_times": {"this_property": ["The learned potential PET-OMat, first guess at the structure, which DFT may not use (12 atoms): 9 s on 4 vCPUs (AMD EPYC).", "The learned potential PET-OMat, screening and relaxations of candidate slabs, 3 runs (at most 128 atoms): from 94 s (1 face) to 5.8 min (12 faces) on 16 vCPUs, summing to 9.2 min.", "r²SCAN relaxation in a fixed cell, 6 runs (cell with vacuum): from 12 s (36 atoms, 16 k-points, 4 steps) to 48 s (96 atoms, 8 k-points, 5 steps) on 16 vCPUs (AMD EPYC), summing to 2.2 min.", "r²SCAN single point, 7 runs: from 14 s (12 atoms, 150 k-points) to 48 s (36 atoms, 25 k-points, cell with vacuum) on 4 vCPUs, summing to 2.5 min.", "r²SCAN single point, 5 runs (cell with vacuum): from 12 s (36 atoms, 25 k-points) to 52 s (96 atoms, 15 k-points) on 16 vCPUs (AMD EPYC), summing to 1.9 min.", "r²SCAN single point with band energies, 3 runs (cell with vacuum): from 29 s (60 atoms, 25 k-points, bands at 28 k-points) to 65 s (96 atoms, 15 k-points, bands at 22 k-points) on 16 vCPUs (AMD EPYC), summing to 2.2 min.", "r²SCAN single point with band energies, 2 runs (12 atoms, bands at 1 k-point): 10 s (64 k-points) and 10 s (105 k-points) on 4 vCPUs (Intel Xeon).", "HSE06 single point with band energies (12 atoms, 64 k-points, bands at 4 k-points): 8 s on 16 vCPUs (AMD EPYC).", "HSE06 single point, 3 runs (cell with vacuum): from 55 s (36 atoms, 9 k-points) to 2.7 min (60 atoms, 6 k-points) on 16 vCPUs (AMD EPYC), summing to 4.6 min.", "Together these used 5.6 vCPU-hours.", "These runs were for 3 cuts of its faces together."]}}